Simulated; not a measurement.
{"step": "CCH2CH2CCCH2CHC* → CCH2CH2C* + CCH2CHC*", "covered_by": "O*, 4 in the cell, or 3.7 a nm²", "face": "Ir(211)", "about": "Part of a network of reactions for the thermal atomic layer deposition of Ir on itself. The slab was cut from the crystal at rev-vdW-DF2's lattice (a = 3.859 Å), and is 8.5 Å thick, with its lowest 50% of atoms held. It has (111) terraces three atoms wide, between (100) steps. In rev-vdW-DF2's tests of this slab with Cl, CO and an adatom, a finer k-mesh than the energies' moved an energy of adsorption by up to 0.008 eV (0.4%), a wider cell (where the site was the same) by 0.009 eV (0.5%), and more held layers by 0.02 eV (1.2%), where the percentages are of those energies' mean size.", "method": "Plane-wave PAW DFT in our DFT code. rev-vdW-DF2 made the structures and vibrations, from starts that learned potentials proposed, and r²SCAN+rVV10, optB88-vdW and RPBE are single points on those structures. optB88-vdW is close kin to rev-vdW-DF2, so their agreement shows little. RPBE has no dispersion, so it binds large fragments too weakly, to the slab and to each other. A star marks what is adsorbed. Energies are electronic, with no zero-point energy unless they say so. PET-MAD ran with D3 dispersion. The slab is Ir72, with its lowest 36 atoms held, in a cell of 1.09 nm² by 25 Å, with a dipole correction. Its k-mesh is 2×2 shifted for structures and 3×3 shifted for energies, which are extrapolated from a Gaussian smearing of 0.2 eV. Each energy had a search for lower electronic states. rev-vdW-DF2's also tested for a magnet, and the other methods have spin only where it found one. In a bond or a structure the slab's atoms are marked (s) and the layer's (l), and z is from the slab's highest atom under the layer alone. Atoms count as bonded within 1.22 times the sum of their covalent radii plus 0.1 Å, and hollows of different stacking aren't told apart. Wavenumbers are with the slab held still, so by the reduced mass the stretch of a bond to one of its atoms is too low, by up to about half where that atom is much the lighter. The layer is held still too, so the stretch of a heavy atom's bond to one of its light atoms can be several times too low. The layer's copies are spectators, and whatever the equation names is added to them. Every structure has that same count, which stay whole on the slab but are arranged anew, and its energy is taken against the layer alone, as its own search arranged it, which needn't be the lowest way. What is added can squeeze the spectators into the rest of a small cell, which can cost more than on a wide face at this coverage. Only a metal atom that is added, bare or in a complex, may bond to spectators, and not if one of its ligands is their like. Any other bond to one counts as another species, and so as another step. Whether such a layer would form, or last at a process's temperature, isn't tested here. Each reactant and product is at its lowest found, in a cell of its own with the whole layer.", "the_layer_alone_in_rev-vdW-DF2": {"copies_by_their_bonds": {"O to 2 Ir": 4}}, "search": "The learned potential PET-MAD began 18 scans and 40 guesses with the bonds half made, tried tops in 64 further arrangements of the spectators, and refined the lowest. DFT tried 3 of its lowest paths, and a lower one may exist. Moves between sites, of the spectators too, are taken to be faster than the step.", "known_errors": ["Against 15 barriers of small molecules on Ru, Rh, Ir and NiAl, derived from measurements (three are those of functionals that match molecular beams, one of them RPBE), the mean absolute error was 0.41 eV (46% of the mean size) in rev-vdW-DF2, 0.50 (55%) in r²SCAN+rVV10, 0.35 (39%) in optB88-vdW and 0.16 (18%) in RPBE. On average rev-vdW-DF2 put the 7 from the gas 0.56 eV (77%) too low, the 5 splittings on the surface 0.29 eV (31%) too low and the 3 recombinations 0.28 eV (22%) too high. In rev-vdW-DF2, 29 differences between them of over 0.2 eV (0.87 on average) were 58% off, and 86% had the right sign. So rev-vdW-DF2 missed our pass mark (0.2 eV and 25%, with differences under 50% off and 85% right in sign). RPBE met it. Trends between faces are barely tested. No measured case had a halogen, a precursor or a large ligand, or was on Mo or a silicide.", "That check is of clean faces. Among spectators only two values were checked, water's binding among O on Ru and CO's barrier to burning among O on Rh (with 0.44 of a layer, against the measured 0.5), and the mean absolute error was 0.18 eV (20% of the mean size) in rev-vdW-DF2, 0.33 (37%) in r²SCAN+rVV10, 0.18 (21%) in optB88-vdW and 0.27 (30%) in RPBE. These are too few for a pass.", "A lower arrangement may exist. A fragment that is no step's reactant has seldom had such a start.", "Of 161 random states and tops on covered faces, a search twice as long from another seed found one lower by over 0.1 eV for 29 (18%), by 1.12 eV at most, and only a higher one for 25. It found one for 1 of the 2 that had none.", "In 14 random cases with no spin in the narrower cells, VASP's r²SCAN+rVV10 gave the saddles' heights over their two ends within 0.008 eV of this program's on average (1.0% of their mean size), and 0.04 eV at worst."], "outcome": "The top is a saddle that was converged on DFT's forces, with a negative curvature along its mode. DFT relaxations from its two sides gave the structures before and after it. Those could stop at 0.05 eV/Å, so either may be a shelf and no true minimum.", "top_above_the_reactants_eV": {"covered": {"rev-vdW-DF2": 0.91, "r²SCAN+rVV10": 0.91, "optB88-vdW": 0.99, "RPBE": 1.02, "range": "0.11 eV, 11% of their mean size (0.08 eV without RPBE)"}, "clean": {"rev-vdW-DF2": 1.37, "r²SCAN+rVV10": 1.38, "optB88-vdW": 1.46, "RPBE": 1.69}}, "top_above_the_products_eV": {"covered": {"rev-vdW-DF2": 1.44, "r²SCAN+rVV10": 1.55, "optB88-vdW": 1.38, "RPBE": 1.13, "range": "0.42 eV, 31% of their mean size (0.17 eV without RPBE)"}, "clean": {"rev-vdW-DF2": 1.66, "r²SCAN+rVV10": 1.82, "optB88-vdW": 1.74, "RPBE": 1.69}}, "reaction_energy_eV": {"covered": {"rev-vdW-DF2": -0.53, "r²SCAN+rVV10": -0.64, "optB88-vdW": -0.39, "RPBE": -0.1, "range": "0.54 eV, 130% of their mean size (0.25 eV without RPBE)", "signs": "agree"}, "clean": {"rev-vdW-DF2": -0.3, "r²SCAN+rVV10": -0.43, "optB88-vdW": -0.28, "RPBE": 0.0}}, "rise_of_the_top_from_the_clean_face_eV": {"rev-vdW-DF2": 1.08, "r²SCAN+rVV10": 1.14, "optB88-vdW": 1.05, "RPBE": 1.17, "range": "0.12 eV, 11% of their mean size (0.09 eV without RPBE)", "signs": "agree"}, "rates": {"about": "By transition-state theory, at kT/h over the highest in free energy of the top and the two sides, with no tunnelling, diffusion or count of equivalent paths. Where two fragments meet, a constant is per site, and is to be multiplied by both coverages. The adsorbate's atoms vibrate harmonically on a rigid slab, with imaginary modes and those under 50 cm⁻¹ raised to that, which understates the entropy of what is loosely bound. They leave out the layer's own vibrations and the entropy of its arrangements.", "°C": [200, 300, 400], "forward": {"rev-vdW-DF2_zero_point_change_to_the_top_eV": -0.05, "rev-vdW-DF2_prefactor_over_the_top_at_300_°C_per_s": "4.4e+12", "log10_rate_constant_per_s": {"rev-vdW-DF2": [3.4, 5.0, 6.2], "r²SCAN+rVV10": [3.4, 5.1, 6.2], "optB88-vdW": [2.6, 4.4, 5.6], "RPBE": [2.2, 4.1, 5.4], "range": [1.2, 1.0, 0.8], "range_without_RPBE": [0.8, 0.7, 0.6]}}, "backward": {"rev-vdW-DF2_zero_point_change_to_the_top_eV": -0.03, "rev-vdW-DF2_prefactor_over_the_top_at_300_°C_per_s": "1.5e+13", "log10_rate_constant_per_s": {"rev-vdW-DF2": [-1.9, 0.8, 2.6], "r²SCAN+rVV10": [-3.1, -0.2, 1.8], "optB88-vdW": [-1.3, 1.3, 3.1], "RPBE": [1.4, 3.5, 5.0], "range": [4.5, 3.7, 3.2], "range_without_RPBE": [1.8, 1.5, 1.3]}}}, "in_rev-vdW-DF2": {"apart": {"CCH2CH2CCCH2CHC*": "C to 3 Ir (×2); C to 1 Ir; C to 2 Ir (×2)", "CCH2CH2C*": "C to 3 Ir (×2)", "CCH2CHC*": "C to 3 Ir; C to 1 Ir; C to 4 Ir"}, "along_the_path": {"before": {"eV_against_the_top_on_the_structures_mesh": -0.89, "parting_C7–C8_Å": 1.37, "bonded": "C to 3 Ir (×2); C to 1 Ir; C to 2 Ir (×2)"}, "top": {"eV_against_the_top_on_the_structures_mesh": 0.0, "parting_C7–C8_Å": 1.86, "bonded": "C to 3 Ir (×3); C to 1 Ir; C to 2 Ir"}, "after": {"eV_against_the_top_on_the_structures_mesh": -0.97, "parting_C7–C8_Å": 3.1, "bonded": "C to 3 Ir (×4); C to 1 Ir"}}, "at_the_top": {"bonds_to_the_slab_Å": {"C1–Ir(s)": [1.98, 2.01, 2.09], "C2–Ir(s)": [2.39], "C7–Ir(s)": [1.94, 2.0], "C8–Ir(s)": [2.06, 2.08, 2.15], "C15–Ir(s)": [2.03, 2.03, 2.04]}, "own_bonds_Å": {"C1–C2": 1.4, "C2–C4": 1.53, "C4–C7": 1.5, "C7–C8": 1.86, "C8–C9": 1.51, "C9–C12": 1.58, "C12–C15": 1.51}, "bader_charge_e": -0.75, "bader_charges_e": {"C1": -0.36, "C2": -0.04, "C4": 0.06, "C7": -0.26, "C8": -0.32, "C9": 0.07, "C12": 0.05, "C15": -0.35}, "work_function_eV": {"the_layer_alone": 6.24, "with_it": 5.07}, "wavenumbers_cm-1": "293i 121 164 172 237 259 316 375 404 420 429 476 492 509 546 608 669 693 761 789 872 879 914 943 1047 1071 1080 1131 1145 1176 1188 1204 1242 1269 1369 1397 1398 1412 2876 2930 2940 2960 2968 2986 3019", "to_the_nearest_spectators_Å": ["H14–O(l) 2.52", "C7–O(l) 3.01", "C12–O(l) 3.65"], "structure_Å": "C1 0.00 0.00 0.17; C2 0.68 -0.54 1.27; H3 1.11 0.17 1.99; C4 0.38 -1.91 1.88; H5 1.32 -2.35 2.26; H6 -0.27 -1.71 2.75; C7 -0.32 -2.88 0.97; C8 -1.47 -4.34 0.98; C9 -1.85 -5.19 2.18; H10 -1.07 -5.14 2.96; H11 -2.78 -4.80 2.61; C12 -2.08 -6.69 1.74; H13 -1.38 -7.37 2.25; H14 -3.10 -7.00 2.01; C15 -1.92 -6.82 0.25; Ir(s) -0.64 -0.91 -1.50; Ir(s) 1.87 -0.09 -0.75; Ir(s) -0.27 1.71 -0.81; Ir(s) -2.08 -2.58 0.08; Ir(s) 0.31 -4.39 -0.06; Ir(s) -2.37 -5.14 -0.79; Ir(s) -2.73 -7.78 -1.37; Ir(s) -0.18 -6.94 -0.78; O(l) -5.08 -8.46 1.44; O(l) -2.92 -1.43 1.40; O(l) -2.98 -10.21 1.40"}}, "run_times": ["a search for a fragment's layers with the learned potential PET-MAD (94 atoms): 4,144 s on 16 vCPUs (AMD EPYC).", "anneals by molecular dynamics, and relaxations with a learned potential, and not DFT (76 atoms): 67 s on one shared H100.", "relaxations with a learned potential, and not DFT (76 atoms): 1 s on one shared H100.", "rev-vdW-DF2 relaxation of a slab in our DFT code, 4 runs (76 atoms): 75 to 136 s each on 16 vCPUs (AMD EPYC).", "rev-vdW-DF2 single point on a slab in our DFT code, with a search for lower electronic states, 3 runs (76 to 91 atoms): 44 to 647 s each on 16 vCPUs (AMD EPYC, Intel Xeon).", "a search for a fragment's poses with the learned potential PET-MAD (87 atoms): 621 s on 16 vCPUs (AMD EPYC).", "a search for a step's saddles with the learned potential PET-MAD, 2 runs (87 to 91 atoms): 768 to 1,776 s each on 16 vCPUs (AMD EPYC, Intel Xeon).", "a search for a fragment's poses among spectators with the learned potential PET-MAD (91 atoms): 546 s on 16 vCPUs (AMD EPYC).", "rev-vdW-DF2 search for a saddle and its ends in our DFT code, with the learned potential PET-MAD choosing the steps (91 atoms): 1,440 s on 16 vCPUs (AMD EPYC).", "r²SCAN+rVV10 single point on a slab in our DFT code, with a search for lower electronic states, 2 runs (76 to 91 atoms): 210 to 601 s each on 16 vCPUs (AMD EPYC, Intel Xeon).", "optB88-vdW single point on a slab in our DFT code, with a search for lower electronic states, 2 runs (76 to 91 atoms): 52 to 72 s each on 16 vCPUs (AMD EPYC).", "RPBE single point on a slab in our DFT code, with a search for lower electronic states, 2 runs (76 to 91 atoms): 50 to 91 s each on 16 vCPUs (AMD EPYC).", "rev-vdW-DF2 force constants of an adsorbate by finite differences in our DFT code, 3 runs (91 atoms): 765 to 1,280 s each on 16 vCPUs (AMD EPYC, Intel Xeon)."]}